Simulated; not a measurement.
{"formula": "Hf2Pt2In", "space_group": "P4/mbm", "property": "plasma frequency and Fermi velocity", "method": {"name": "r²SCAN", "program": "The DFT code and BoltzTraP2 26.3.1", "known_error": "In our tests on 28 metals, its plasma frequencies missed the measured ones by 13% in the median and were mostly too high, most of all in the magnets Fe and FeSn, at 1.7 and 2.6 times the measured."}, "notes": ["BoltzTraP2 interpolated the bands from 280 irreducible k-points. The sums over the Fermi surface are at 300 K, without spin–orbit coupling. The plasma frequency is Drude's, unscreened. All electrons are taken to have one mean free path λ, which isn't calculated. Correlations that make electrons heavier are left out."], "structure": {"cell": {"a": 7.558, "c": 3.349}, "sites": [["Hf", "4g", 0.1659, 0.6659, 0], ["Pt", "4h", 0.3689, 0.8689, 0.5], ["In", "2b", 0, 0, 0.5]], "relaxed_in": "r²SCAN", "starting_structure": "a calculated one from the Open Quantum Materials Database"}, "values": {"plasma_frequency_eV": 4.43, "rms_fermi_velocity_1e5_m_per_s": 6.0, "resistivity_times_mean_free_path_1e-16_ohm_m2": 16.1, "lowest_plasma_frequency_eV": 2.83, "highest_plasma_frequency_eV": 6.55, "resistivity_times_mean_free_path_along_best_axis_1e-16_ohm_m2": 8.02, "resistivity_times_mean_free_path_along_worst_axis_1e-16_ohm_m2": 32.2}, "ground_state": {"method": "r²SCAN", "program": "dft", "energy_above_hull_meV_per_atom": 13, "magnetic_order": "none"}, "notes_on_the_results": {"notes": ["The plasma frequency is 2.83 eV in the ab plane and 6.55 along c, with a root mean square of 4.43. On their own k-mesh, these sums have 0.40 states per eV and atom at the Fermi level.", "The resistivity times λ is 32.2 × 10⁻¹⁶ Ω m² in the ab plane and 8.02 along c, with a harmonic mean of 16.1.", "The remaining notes are on the crystal's structure and ground state.", "The crystal lies 13 meV per atom above another structure of this formula, one built by analogy with a form of Hf₂Pd₂In, in space group P4_2/mnm."]}, "run_times": {"this_property": ["r²SCAN single point with band energies (10 atoms, 224 k-points, bands at 54 k-points): 19 s on 4 vCPUs (AMD EPYC).", "r²SCAN single point with band energies, 4 runs (10 atoms, 224 k-points): from 9 s (bands at 120 k-points) to 19 s (bands at 320 k-points) on 16 vCPUs (AMD EPYC), summing to 55 s.", "BoltzTraP2, band interpolation and Boltzmann transport, 3 runs (10 atoms, 8 bands): from 4 s (54 irreducible k-points) to 6 s (120 irreducible k-points) on 4 vCPUs (AMD EPYC), summing to 14 s.", "Together these used 17 vCPU-minutes."]}}